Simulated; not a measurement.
{"formula": "CaSiO3", "space_group": "P-1", "property": "effective masses", "method": {"name": "r²SCAN without spin–orbit coupling or phonons, as the bare bands' conductivity masses, averaged over each edge's carriers at 300 K", "program": "The DFT code and BoltzTraP2 26.3.1"}, "notes": ["A carrier's mass is the harmonic mean over directions.", "The distance to the next band is the least at one k-point, among the states within 0.1 eV of the edge.", "A density-of-states mass gives the effective density of states at 300 K, and can lie under the conductivity mass where a band isn't parabolic.", "Values are capped at 50 mₑ. A heavier mass is only rough, and the interpolation's noise can make it far too light.", "Coordinates of k are in the reciprocal axes of the conventional cell.", "The remaining notes are on the crystal's structure and ground state.", "The gap in r²SCAN is typically 20 to 30% too narrow, by our tests."], "caution": "Some of these results are doubtful; see the notes after them.", "values": {"electron_mass_mₑ": 0.51, "electron_masses_by_direction_mₑ": {"along b": 0.49, "at 8° from a": 0.5, "at 8° from the normal to the ab plane": 0.53}, "electron_density_of_states_mass_mₑ": 0.5, "effective_density_of_conduction_states_at_300_K_per_cm3": 8.9e+18, "conduction_bottom_at": "Γ", "distance_to_the_next_conduction_band_eV": 1.47, "hole_mass_mₑ": 11, "hole_masses_by_direction_mₑ": {"at 15° from c": 6.1, "at 16° from the normal to the ac plane": 12, "at 6° from a": "over 50"}, "hole_density_of_states_mass_mₑ": 9.3, "effective_density_of_valence_states_at_300_K_per_cm3": 7.1e+20, "valence_top_at": "zone-boundary point k = (0.5, 0.5, −0.5)", "distance_to_the_next_valence_band_eV": 0.06}, "structure": {"cell": {"a": 7.075, "b": 7.319, "c": 7.926, "alpha": 103.42, "beta": 95.33, "gamma": 90.06}, "sites": [["Ca", "2i", 0.029, 0.2509, 0.0054], ["Ca", "2i", 0.2601, 0.9235, 0.6994], ["Ca", "2i", 0.2633, 0.4295, 0.7041], ["Si", "2i", 0.2302, 0.5461, 0.3152], ["Si", "2i", 0.2307, 0.112, 0.315], ["Si", "2i", 0.4434, 0.7764, 0.1032], ["O", "2i", 0.0346, 0.5634, 0.1983], ["O", "2i", 0.0357, 0.036, 0.1963], ["O", "2i", 0.2346, 0.1269, 0.5184], ["O", "2i", 0.2358, 0.6326, 0.5199], ["O", "2i", 0.2724, 0.3207, 0.2798], ["O", "2i", 0.2998, 0.7312, 0.9289], ["O", "2i", 0.3299, 0.2265, 0.902], ["O", "2i", 0.4063, 0.6292, 0.2296], ["O", "2i", 0.4074, 0.9877, 0.2276]], "relaxed_in": "r²SCAN", "starting_structure": "a measured one from the Crystallography Open Database"}, "ground_state": {"method": "r²SCAN", "program": "dft", "energy_above_hull_meV_per_atom": 0, "magnetic_order": "none"}, "notes_on_the_results": {"notes": ["Holes, whose edge lies at the zone-boundary point k = (0.5, 0.5, −0.5): 6.14 mₑ at 15° from c, 12.2 at 16° from the normal to the ac plane and 62 at 6° from a, with a harmonic mean of 11.5. Their density-of-states mass, with all bands and valleys, is 9.29 mₑ. At the edge's own wavevector, the next band lies 0.08 eV lower. Among the states within 0.1 eV of the edge, that vertical distance falls to about 0.06 eV."], "on_the_method": {"known_error": "We have no test on bands as narrow as its holes', whose masses depend strongly on the functional, and whose real carriers often hop as small polarons, while in our tests the electrons' masses of 12 semiconductors were 8% off HSE06's."}}, "run_times": {"this_property": ["r²SCAN single point with band energies, 5 runs (30 atoms, 24 k-points): from 20 s (bands at 74 k-points) to 70 s (bands at 320 k-points) on 16 vCPUs, summing to 4.4 min.", "BoltzTraP2, band interpolation and Boltzmann transport (30 atoms, 8 bands, 591 irreducible k-points): 8 s on 4 vCPUs (Intel Xeon).", "Together these used 71 vCPU-minutes."]}}